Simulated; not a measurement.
{"material": "amorphous Si₂N₂O", "defect": "C in place of Si", "method": "These results are calculated by density functional theory, in the hybrid HSE06 unless a key names another functional. The film is modelled by 6 periodic cells, with no surface, which were chosen from 32 for a low energy, a wide gap and few dangling bonds. First the learned potential PET-MAD-S 1.6 quenched 1 from the melt at about 60 K/ps, with springs to keep hot anions from pairing; learned NEP potentials quenched 5 from the melt at about 4 K/ps and a chosen density, with springs against gas molecules, and the learned PET-MAD-S 1.6 annealed those. r²SCAN then aged each by keeping whichever of over 100 local disturbances lowered it, and r²SCAN+rVV10 relaxed it to zero stress. Plain r²SCAN then relaxed its atoms once more. Each site is a random Si atom of a cell. The film only relaxes about the defect, and isn't melted or annealed with it, so an impurity that was there during growth may be bonded otherwise. Our plane-wave PAW DFT code relaxed each charge at fixed volume and spin, first in r²SCAN (500 eV) from distorted starts and from the neighbouring charges' structures, and then in HSE06 (450 eV) from the best of those, at the k-point (¼, ¼, ¼), with Γ too for the band edges. Spin–orbit coupling and zero-point motion are left out. Charged cells have Kumagai and Oba's correction, and vertical levels that of Gake et al., both in our own code, with the film's dielectric constants from perturbation theory in r²SCAN, at Γ in one to three of its cells.", "known_error": "In our tests, mostly on vacancies, H and main-group guests in oxides and nitrides, a site's thermodynamic level in HSE06 moved by 0.05 eV in VASP at the same structures (root mean square), by 0.2 in a cell four times as large, and by 0.2 with 60% more starts, which moved a mean of six sites by 0.1. Most hardly moved, and a few by 1 eV or more. Those starts moved HSE06's vertical levels by 0.4 eV, and formation energies in both HSE06 and r²SCAN by 0.2, apart from two sites in Si₃N₄. Where we compared them, HSE06's gaps of such cells lay from about 1.5 eV under measured ones (SiO₂ and AlN) to about 1 over (Nb₂O₅), so whether a level near an edge is in a real film's gap isn't settled.", "check_against_measurements": "We found no measured level of an identified defect in an amorphous nitride. In HSE06, eleven vertical levels in amorphous oxides were 0.9 eV from measured absorption, photoemission and detrapping energies (root mean square), which misses our bar of 0.6, though an absorption also has the attraction that these leave out. The error in a change was 1.2 eV, against 2.1 for predicting none. HSE06's thermodynamic levels in two silicate glasses failed against redox potentials in melts: under 80% of pairs were in order, and changes were worse than predicting none. A melt compensates each charge and these cells don't, and the errors follow the defect's charge, by about 1 eV for each unit.", "definitions": "A level is the Fermi level at which two relaxed charges are equal in energy, whatever barrier lies between them. A vertical level keeps the atoms of its first charge, and has no attraction between electron and hole. Each method's edges are its own highest filled and lowest empty levels of the same cell with nothing added. They can be tail states, and they and the film's own traps can lie on the miscoordinated atoms that a fast quench leaves. U is the level at which a charge gains an electron less that at which it loses one. It is given only at sites where every carrier is on or beside the defect, and the spin on the C changes in both steps with no bond between anions made or broken, so its mean needn't be the difference of the mean levels. A carrier counts as spread if under about half of it lies in a sphere of 15 atoms' volume. So small a cell can't hold a shallow, hydrogen-like state. A state with no unpaired electron is spin-restricted. Each method has its own state of each charge, which is the lowest that it found, except that one with a spread carrier has to be 0.7 eV lower to count, and one with a carrier trapped elsewhere 0.5 eV. Charges that weren't tried can be lower, as the film itself can trap further carriers. A bond is any contact within 0.45 Å of the covalent radii's sum that no third atom bridges at over 80°. Formation energies have the Fermi level at the method's own valence edge, and exchange atoms with graphite and Si. They leave out what the glass itself gained, where undoing the defect shows a gain. If the C held all the change, its formal valence would be the charge plus 4. An atom's spin or share is that in its Voronoi cell.", "charges_tried": ["+1", "0", "−1", "−2"], "site": "1 of 6", "place_angstrom": [7.62, 0.06, 3.66], "bonds_of_the_Si_that_was_there_in_r2scan": "O at 1.65, N at 1.74, N at 1.75, N at 1.75 Å", "the_host_cells_atoms_by_number_of_bonds_in_r2scan": {"N": {"3": 44}, "O": {"2": 22}, "Si": {"4": 44}}, "structure_before_relaxing_made_from_the_r2scan_host": {"lattice_angstrom": [[11.022, -0.137, 0.061], [-0.137, 10.921, 0.035], [0.061, 0.035, 10.791]], "positions_angstrom": {"N1": [3.45, 0.89, 3.95], "N2": [7.99, 3.3, 9.17], "N3": [1.53, 9.65, 4.34], "N4": [6.12, 5.06, 7.89], "N5": [3.49, 0.44, 9.02], "N6": [10.26, 2.83, 3.14], "N7": [5.55, 7.4, 6.23], "N8": [6.37, 1.04, 4.39], "N9": [5.03, 4.61, 10.49], "N10": [3.64, 9.05, 10.58], "N11": [4.93, 0.68, 6.58], "N12": [4.88, 2.7, 8.5], "N13": [4.54, 2.79, 2.05], "N14": [6.62, 2.12, 0.44], "N15": [1.38, 8.79, 1.58], "N16": [0.16, 9.2, 6.72], "N17": [6.08, 4.74, 2.17], "N18": [4.64, 6.94, 9.14], "N19": [0.5, 1.02, 10.42], "N20": [4.67, 9.4, 4.94], "N21": [1.73, 7.89, 9.53], "N22": [10.86, 1.03, 7.78], "N23": [0.22, 6.28, 5.93], "N24": [6.95, 2.76, 6.6], "N25": [2.53, 2.38, 7.16], "N26": [7.3, 9.43, 4.46], "N27": [10.36, 9.59, 9.31], "N28": [8.84, 5.11, 7.34], "N29": [10.56, 7.89, 3.03], "N30": [3.05, 0.75, 0.91], "N31": [2.53, 7.8, 6.18], "N32": [8.3, 6.75, 2.13], "N33": [10.37, 7.36, 0.24], "N34": [9.1, 0.98, 10.05], "N35": [9.21, 7.87, 5.26], "N36": [0.75, 1.43, 5.12], "N37": [8.6, 5.72, 10.04], "N38": [2.05, 6.96, 3.7], "N39": [0.64, 3.85, 7.04], "N40": [9.26, 0.19, 4.24], "N41": [9.79, 4.44, 0.94], "N42": [3.1, 6.57, 0.95], "N43": [4.09, 9.12, 7.78], "N44": [10.11, 7.2, 8.21], "O45": [8.88, 10.09, 6.84], "O46": [9.87, 9.85, 1.2], "O47": [10.54, 3.34, 9.5], "O48": [2.37, 10.61, 6.56], "O49": [6.84, 0.93, 8.58], "O50": [6.06, 7.17, 3.55], "O51": [3.49, 4.93, 3.18], "O52": [5.25, 3.57, 4.64], "O53": [3.29, 4.76, 8.22], "O54": [2.64, 5.07, 5.75], "O55": [0.96, 5.16, 2.22], "O56": [7.74, 3.3, 3.99], "O57": [2.48, 2.73, 9.91], "O58": [1.22, 2.88, 1.32], "O59": [0.76, 0.7, 2.84], "O60": [7.61, 0.08, 2.02], "O61": [5.17, 0.2, 2.26], "O62": [9.73, 3.52, 5.61], "O63": [5.55, 10.76, 10.72], "O64": [5.86, 6.99, 0.84], "O65": [9.43, 5.41, 3.97], "O66": [7.38, 7.38, 8.23], "Si67": [5.92, 6.76, 7.84], "Si68": [9.25, 3.81, 4.11], "Si69": [10.39, 4.69, 6.56], "Si70": [5.65, 3.52, 0.91], "Si71": [5.9, 1.73, 7.52], "Si72": [6.59, 2.67, 4.93], "Si73": [6.59, 6.4, 2.18], "Si74": [6.31, 0.56, 1.16], "Si75": [4.82, 4.06, 3.15], "Si76": [1.79, 0.45, 4.12], "Si77": [10.37, 7.54, 6.53], "Si78": [-0.01, 8.1, 9.4], "Si79": [3.89, 10.71, 10.58], "Si80": [3.29, 2.1, 8.67], "Si81": [8.79, 9.6, 5.28], "Si82": [3.92, 1.23, 2.32], "Si83": [9.26, 6.14, 0.75], "Si84": [4.81, 4.37, 8.78], "Si85": [4.87, 0.24, 4.88], "Si86": [9.22, 4.12, 10.12], "Si87": [6.03, 8.3, 4.73], "Si88": [10.08, 10.69, 10.61], "Si89": [1.87, 6.44, 5.35], "Si90": [4.15, 8.36, 6.25], "Si91": [1.65, 9.28, 5.99], "Si92": [9.28, 7.0, 3.66], "Si93": [0.86, 2.12, 6.69], "Si94": [7.5, 4.04, 7.65], "Si95": [10.61, 1.26, 3.86], "Si96": [2.34, 4.12, 7.06], "Si97": [3.67, 10.72, 7.55], "Si98": [4.69, 6.29, 10.82], "Si99": [10.53, 1.73, 9.34], "Si100": [10.69, 8.48, 1.47], "Si101": [2.33, 8.04, 0.41], "Si102": [8.66, 6.42, 8.5], "Si103": [7.6, 1.76, 9.76], "Si104": [0.05, 3.86, 1.82], "Si105": [10.28, 10.24, 7.7], "Si106": [1.23, 8.39, 3.25], "Si107": [1.76, 1.75, 0.3], "Si108": [2.42, 5.86, 2.42], "Si109": [3.47, 8.23, 9.07], "C110": [7.62, 0.06, 3.66]}}, "gap_in_hse06_ev": 5.14, "gap_in_r2scan_ev": 4.16, "levels": [{"charges": "+1/0", "above_valence_edge_in_hse06_ev": 1.02, "below_conduction_edge_in_hse06_ev": 4.11, "above_valence_edge_in_r2scan_ev": 0.56, "notes_on_hse06": ["Here a carrier lies mainly on the film's atoms beyond the defect's first neighbours at charge +1, in a trap that the film has anyway or that the defect made."]}, {"charges": "0/−1", "above_valence_edge_in_hse06_ev": 4.05, "below_conduction_edge_in_hse06_ev": 1.09, "above_valence_edge_in_r2scan_ev": 3.18}, {"charges": "−1/−2", "above_valence_edge_in_hse06_ev": 1.82, "below_conduction_edge_in_hse06_ev": 3.31, "above_valence_edge_in_r2scan_ev": 1.01}, {"charges": "0/−2", "above_valence_edge_in_hse06_ev": 2.93, "below_conduction_edge_in_hse06_ev": 2.2, "above_valence_edge_in_r2scan_ev": 2.1}], "vertical_levels": [{"from_charge": "−1", "to_charge": "0", "above_valence_edge_in_hse06_ev": 1.87, "below_conduction_edge_in_hse06_ev": 3.27}, {"from_charge": "−1", "to_charge": "−2", "above_valence_edge_in_hse06_ev": 5.87, "below_conduction_edge_in_hse06_ev": -0.74, "notes_on_hse06": ["Here it lies within the conduction band."]}], "u_by_charge_in_hse06_ev": {"−1": -2.22}, "states_in_hse06": [{"charge": "+1", "unpaired_electrons": 1, "carriers": "some trapped elsewhere in the film", "lowest_of_the_charges_tried_at_fermi_levels": "below 1.02 eV", "formation_energy_in_r2scan_ev": 5.69, "correction_included_in_hse06_ev": 0.18, "bonds_of_the_added_C": "N at 1.34, N at 1.40, N at 1.42 Å", "atoms_with_most_spin": [{"atom": "N19", "spin": 0.82, "from_the_added_atom_angstrom": 6.4, "bonds": "Si at 1.69, Si at 1.70 Å"}], "other_minima": [{"uncorrected_energy_over_this_in_hse06_ev": 0.76, "unpaired_electrons": 1}, {"uncorrected_energy_over_this_in_hse06_ev": 1.04, "unpaired_electrons": 1, "carriers": "on or beside the defect"}], "unpaired_electrons_tried_in_either_method": [1], "starts": {"HSE06": 3, "r²SCAN": 10}, "largest_force_ev_per_angstrom": 0.018, "relaxed_positions_of_atoms_that_moved_over_0.15_angstrom": {"N1": [3.53, 0.79, 3.85], "N5": [3.24, 0.46, 8.97], "N8": [6.54, 0.9, 4.49], "N19": [0.76, 0.98, 10.31], "N26": [7.28, 9.61, 4.62], "N27": [10.03, 9.59, 9.37], "N34": [9.19, 1.1, 10.08], "N40": [9.0, 0.26, 4.35], "O49": [6.99, 0.97, 8.53], "O50": [6.2, 7.25, 3.59], "O52": [5.24, 3.37, 4.56], "O57": [2.68, 2.82, 10.01], "O59": [0.62, 0.64, 2.89], "O60": [7.66, -0.59, 0.45], "O61": [5.51, 0.19, 2.08], "O63": [5.27, 10.92, 10.38], "Si74": [6.37, 0.37, 0.71], "Si79": [3.69, 10.7, 10.5], "Si82": [4.14, 1.12, 2.24], "Si88": [9.14, 10.42, 10.67], "Si99": [10.65, 1.65, 9.4], "Si103": [7.7, 1.86, 9.7], "Si107": [1.92, 1.81, 0.32], "C110": [7.59, 0.06, 4.4]}}, {"charge": "0", "unpaired_electrons": 0, "lowest_of_the_charges_tried_at_fermi_levels": "above 1.02 eV and below 2.93 eV", "formation_energy_in_r2scan_ev": 6.26, "bonds_of_the_added_C": "O at 1.42, N at 1.49, N at 1.51, N at 1.54 Å", "other_minima": [{"uncorrected_energy_over_this_in_hse06_ev": 0.43, "unpaired_electrons": 0}], "unpaired_electrons_tried_in_either_method": [0], "starts": {"HSE06": 2, "r²SCAN": 14}, "largest_force_ev_per_angstrom": 0.01, "relaxed_positions_of_atoms_that_moved_over_0.15_angstrom": {"N8": [6.52, 0.92, 4.44], "N26": [7.29, 9.58, 4.38], "N40": [9.03, 0.27, 4.28], "O52": [5.29, 3.42, 4.62], "O60": [7.58, 0.15, 2.39], "O61": [5.13, 0.25, 2.41], "O63": [5.6, 10.75, 10.93], "Si74": [6.34, 0.58, 1.39], "C110": [7.57, 0.07, 3.81]}}, {"charge": "−1", "unpaired_electrons": 1, "carriers": "on or beside the defect", "formation_energy_in_r2scan_ev": 9.44, "correction_included_in_hse06_ev": 0.29, "bonds_of_the_added_C": "N at 1.44, N at 1.46, N at 1.52 Å", "atoms_with_most_spin": [{"atom": "C110", "spin": 0.64}, {"atom": "N8", "spin": 0.1, "from_the_added_atom_angstrom": 1.4, "bonds": "C at 1.44, Si at 1.75, Si at 1.80 Å"}], "other_minima": [{"uncorrected_energy_over_this_in_hse06_ev": 0.08, "unpaired_electrons": 1}], "unpaired_electrons_tried_in_either_method": [1], "starts": {"HSE06": 2, "r²SCAN": 17}, "largest_force_ev_per_angstrom": 0.008, "relaxed_positions_of_atoms_that_moved_over_0.15_angstrom": {"N1": [3.53, 0.79, 3.82], "N5": [3.34, 0.42, 8.96], "N8": [6.53, 0.91, 4.5], "N19": [0.31, 1.0, 10.62], "N22": [11.01, 0.99, 7.83], "N26": [7.31, 9.58, 4.56], "N27": [10.18, 9.62, 9.42], "N34": [9.1, 1.11, 9.81], "N40": [9.09, 0.26, 4.36], "O52": [5.24, 3.38, 4.54], "O57": [2.34, 2.63, 9.92], "O60": [7.9, -0.33, 0.66], "O61": [5.49, 0.23, 2.1], "O63": [5.38, 10.85, 10.49], "Si74": [6.49, 0.41, 0.8], "Si82": [4.11, 1.13, 2.21], "Si88": [9.57, 10.71, 10.78], "Si103": [7.61, 1.85, 9.63], "Si107": [1.67, 1.66, 0.37], "C110": [7.6, 0.04, 4.09]}}, {"charge": "−2", "unpaired_electrons": 0, "carriers": "on or beside the defect", "lowest_of_the_charges_tried_at_fermi_levels": "above 2.93 eV", "formation_energy_in_r2scan_ev": 10.45, "correction_included_in_hse06_ev": 0.88, "bonds_of_the_added_C": "N at 1.15, Si at 1.90 Å", "unpaired_electrons_tried_in_either_method": [0, 2], "starts": {"HSE06": 1, "r²SCAN": 27}, "largest_force_ev_per_angstrom": 0.013, "relaxed_positions_of_atoms_that_moved_over_0.15_angstrom": {"N1": [3.64, 0.66, 3.88], "N3": [1.33, 9.68, 4.37], "N5": [3.25, 0.42, 8.95], "N6": [10.48, 3.24, 3.17], "N7": [5.35, 7.19, 6.24], "N15": [1.27, 8.74, 1.66], "N16": [0.26, 9.24, 7.03], "N19": [0.74, 1.07, 10.35], "N20": [4.86, 9.3, 4.99], "N21": [1.58, 7.94, 9.6], "N23": [0.32, 6.25, 6.11], "N26": [7.52, 8.38, 4.41], "N27": [9.96, 9.63, 9.41], "N29": [10.33, 7.98, 3.08], "N32": [8.14, 6.75, 2.11], "N33": [10.19, 7.48, 0.3], "N34": [9.15, 1.15, 10.07], "N35": [9.55, 7.87, 5.46], "N36": [0.96, 1.6, 5.12], "N40": [9.66, 0.72, 3.94], "O46": [9.87, 10.01, 1.26], "O48": [2.43, 10.66, 6.38], "O49": [7.0, 0.97, 8.49], "O50": [5.68, 6.9, 3.44], "O55": [0.96, 5.41, 2.0], "O57": [2.76, 2.81, 10.03], "O58": [1.25, 3.06, 1.25], "O59": [1.08, 0.99, 2.83], "O60": [7.65, -0.6, 0.44], "O61": [5.47, 0.09, 2.01], "O63": [5.26, 10.85, 10.32], "O65": [9.16, 5.6, 4.12], "Si68": [9.23, 4.0, 4.11], "Si73": [6.48, 6.32, 2.11], "Si74": [6.34, 0.32, 0.67], "Si76": [1.96, 0.44, 4.16], "Si77": [10.55, 7.54, 6.73], "Si78": [-0.17, 8.2, 9.5], "Si79": [3.66, 10.73, 10.5], "Si81": [8.57, 9.21, 5.48], "Si82": [4.15, 1.06, 2.26], "Si83": [9.12, 6.21, 0.76], "Si85": [5.08, 0.17, 4.89], "Si87": [5.93, 7.94, 4.68], "Si88": [9.15, 10.5, 10.7], "Si92": [8.94, 7.23, 3.8], "Si95": [11.09, 1.78, 3.76], "Si99": [10.67, 1.67, 9.47], "Si100": [10.56, 8.58, 1.52], "Si104": [0.1, 4.09, 1.68], "Si105": [10.16, 10.27, 7.8], "Si106": [1.03, 8.36, 3.32], "C110": [9.13, -0.19, 4.39]}}]}